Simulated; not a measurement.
{"formula": "Mo3Rh5", "space_group": "Cmmm", "property": "relaxed structure and formation energy", "method": {"name": "r²SCAN", "program": "dft", "known_error": "On alloys and other crystals with few anions or none in our tests, it missed measured formation enthalpies by 0.05 eV per atom and volumes by 1.5% on average. Its competing phases and elements may have used any of our builds. Put on one zero, their energies agreed within 0.13 meV per atom in nine of ten, but about one magnetic run in fifty ended in another state."}, "notes": ["A learned potential took the relaxation's first steps, and DFT finished it. No distortion of lower symmetry was looked for, except any that an order of spins or orbitals brings, so the crystal may be unstable against one.", "The hull is built from a list of measured and predicted phases of these elements, in the same method. Most of those were relaxed by a learned potential and then loosely by DFT, which in a few left the potential's cell as it was.", "In our tests the cohesive energies of 22 transition metals missed by 0.4 eV per atom on average, and a compound carries its elements' errors in proportion.", "The states at the Fermi level are averaged over about 0.1 eV.", "A label such as Mo1 counts that element's sites, in the structure's order.", "The formation energy is relative to bcc Mo and fcc Rh.", "Our list of phases has no other structure of this formula, so none was compared."], "values": {"formation_energy_eV_per_atom": -0.17, "energy_above_hull_meV_per_atom": 71, "cohesive_energy_eV_per_atom": 5.68, "band_gap_eV": 0.0, "states_at_fermi_level_per_eV_per_atom": 0.77, "unenhanced_sommerfeld_coefficient_mJ_per_K2_per_mol_of_atoms": 1.81, "density_g_per_cm3": 11.66, "volume_Å3_per_atom": 14.29, "magnetic_order": "none", "dimensions_of_bonding": 3, "is_polar": false, "nearest_neighbours_Å": {"Mo–Rh": 2.71, "Rh–Rh": 2.71}, "neighbours": {"Mo1": "8 Rh (4 at 2.71 and 4 at 2.73 Å) and 4 Mo at 2.72 Å [cuboctahedron]", "Mo2": "10 Rh at 2.71 to 2.74 Å and 2 Mo at 2.72 Å [cuboctahedron]", "Rh1": "4 Mo at 2.71 Å and 8 Rh (4 at 2.73 and 4 at 2.75 Å) [cuboctahedron]", "Rh2": "6 Rh (4 at 2.71 and 2 at 2.73 Å) and 6 Mo at 2.73 Å [cuboctahedron]", "Rh3": "6 Mo (2 at 2.71, 2 at 2.72 and 2 at 2.74 Å) and 6 Rh (4 at 2.71 and 2 at 2.75 Å) [cuboctahedron]"}, "lowest_mixture_of_other_formulas": [{"formula": "MoRh2", "space_group": "Pnma", "share_of_atoms": 0.938, "formation_energy_eV_per_atom": -0.256, "structure_is_from": "Alexandria"}, {"formula": "Mo", "share_of_atoms": 0.062}], "energy_above_that_mixture_meV_per_atom": 71}, "structure": {"cell": {"a": 7.678, "b": 7.768, "c": 3.833}, "sites": [["Mo", "2a", 0, 0, 0], ["Mo", "4h", 0.251, 0, 0.5], ["Rh", "2b", 0.5, 0, 0], ["Rh", "4e", 0.25, 0.25, 0], ["Rh", "4j", 0, 0.2469, 0.5]], "relaxed_in": "r²SCAN", "before_relaxation": {"source": "a calculated one from the Alexandria database", "space_group": "Cmmm", "cell": {"a": 7.733, "b": 7.831, "c": 3.874}, "sites": [["Mo", "2a", 0, 0, 0], ["Mo", "4h", 0.2503, 0, 0.5], ["Rh", "2b", 0.5, 0, 0], ["Rh", "4e", 0.25, 0.25, 0], ["Rh", "4j", 0, 0.2476, 0.5]]}}, "notes_on_the_results": {"notes": ["No lower state came from starting with parallel or opposed spins."]}, "run_times": {"relaxation_and_ground_state": ["The learned potential PET-MAD, first guess at the structure, which DFT may not use (8 atoms): 25 s on 4 vCPUs (Intel Xeon).", "r²SCAN single point, 17 runs (8 atoms): from 6 s (384 k-points, light settings) to 41 s (300 k-points, spin-polarised, light settings) on 4 vCPUs, summing to 4.8 min.", "r²SCAN single point, 4 runs (16 atoms, spin-polarised, light settings): from 8 s (192 k-points) to 21 s (160 k-points) on 16 vCPUs, summing to 50 s.", "r²SCAN relaxation, 2 runs (8 atoms, 4 steps): 10 s (320 k-points) and 10 s (800 k-points) on 16 vCPUs (AMD EPYC).", "r²SCAN single point with band energies (8 atoms, 350 k-points, bands at 283 k-points): 6 s on 16 vCPUs (AMD EPYC).", "Together these used 41 vCPU-minutes."]}}